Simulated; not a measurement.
{"series": "Monolayers with Cd on the site of a cation beside O on the site of an anion", "what_changes": "the host", "about": "These values are gathered from the members' own records, and the series may have further members that aren't given here. A pair of members is compared in the methods that have both. The methods disagree on it if two put it in opposite orders, each by more than any stated margin, and it's otherwise too close to tell if one is within that margin. Signs are counted likewise. A percentage is null where the mean size is within the margin. Agreement between methods doesn't show that they're right.", "quantities": [{"quantity": "the neutral defect's formation energy, with every element from its own phase, in eV", "methods_and_checks": ["Plane-wave DFT, of single defects or pairs in free-standing monolayers, in cells of 72 to 252 sites at Γ, with no spin–orbit coupling. Each charge's lowest shape and spin was searched for, and charged cells are corrected to a lone defect. HSE06, r²SCAN+rVV10 and rev-vdW-DF2 are relaxed on their own lattices. The screened hybrid, whose exact exchange follows the sheet's screening, is a single point on HSE06's structure. X_Y is X on a site of Y, v a vacancy, ad an adatom and i an interstitial. The levels missed their lab check, by about 15% of the gap against 12 that were measured on substrates, and ordered those no better than chance. HSE06's type of doping was right in 24 of 26 cases. No formation energy was checked against a measurement."], "members": [{"member": "Cd_B–O_N in h-BN", "note": "The defect bends or strains the whole cell, so its energies depend on the cell's size, and a substrate would change them.", "HSE06": 4.38, "r²SCAN+rVV10": 4.32, "rev-vdW-DF2": 4.12}, {"member": "Cd_In–O_Se in InSe", "HSE06": 0.34, "r²SCAN+rVV10": 0.03, "rev-vdW-DF2": -0.23}, {"member": "Cd_Sn–O_S in SnS₂", "HSE06": 0.52, "r²SCAN+rVV10": 0.5, "rev-vdW-DF2": 0.26}], "agreement": {"margin": 0.1, "all methods": {"on_each_member's_sign": {"agree": 2, "disagree": 1}, "on_each_pair's_order": {"agree": 3, "disagree": 0}}, "r²SCAN+rVV10 against HSE06": {"on_each_member's_sign": {"agree": 2, "disagree": 0, "too_close_to_tell": 1}, "on_each_pair's_order": {"agree": 3, "disagree": 0}, "mean_difference": -0.13, "mean_absolute_difference_as_percent_of_the_mean_size": 7.4, "mean_absolute_difference_in_changes_between_members_as_percent_of_their_mean_size": 7.2}, "rev-vdW-DF2 against HSE06": {"on_each_member's_sign": {"agree": 2, "disagree": 1}, "on_each_pair's_order": {"agree": 3, "disagree": 0}, "mean_difference": -0.363, "mean_absolute_difference_as_percent_of_the_mean_size": 20.8, "mean_absolute_difference_in_changes_between_members_as_percent_of_their_mean_size": 7.7}}}, {"quantity": "the (+1/0) level, in eV above the middle of each method's own gap", "methods_and_checks": ["Plane-wave DFT, of single defects or pairs in free-standing monolayers, in cells of 72 to 252 sites at Γ, with no spin–orbit coupling. Each charge's lowest shape and spin was searched for, and charged cells are corrected to a lone defect. HSE06, r²SCAN+rVV10 and rev-vdW-DF2 are relaxed on their own lattices. The screened hybrid, whose exact exchange follows the sheet's screening, is a single point on HSE06's structure. X_Y is X on a site of Y, v a vacancy, ad an adatom and i an interstitial. The levels missed their lab check, by about 15% of the gap against 12 that were measured on substrates, and ordered those no better than chance. HSE06's type of doping was right in 24 of 26 cases. No formation energy was checked against a measurement."], "members": [{"member": "Cd_B–O_N in h-BN", "note": "HSE06's gap is 5.67 eV.", "HSE06": -2.91, "screened hybrid": -2.79, "r²SCAN+rVV10": -2.91, "rev-vdW-DF2": -2.57}, {"member": "Cd_In–O_Se in InSe", "note": "HSE06's gap is 2.27 eV.", "HSE06": -0.4, "screened hybrid": -0.56, "r²SCAN+rVV10": -0.77, "rev-vdW-DF2": -0.53}, {"member": "Cd_Sn–O_S in SnS₂", "note": "HSE06's gap is 2.52 eV.", "HSE06": -0.42, "screened hybrid": -0.46, "r²SCAN+rVV10": -0.51, "rev-vdW-DF2": -0.43}], "agreement": {"margin": 0.1, "all methods": {"on_each_member's_sign": {"agree": 3, "disagree": 0}, "on_each_pair's_order": {"agree": 2, "disagree": 0, "too_close_to_tell": 1}}, "screened hybrid against HSE06": {"on_each_member's_sign": {"agree": 3, "disagree": 0}, "on_each_pair's_order": {"agree": 2, "disagree": 0, "too_close_to_tell": 1}, "mean_difference": -0.0267, "mean_absolute_difference_as_percent_of_the_mean_size": 8.6, "mean_absolute_difference_in_changes_between_members_as_percent_of_their_mean_size": 11.2}, "r²SCAN+rVV10 against HSE06": {"on_each_member's_sign": {"agree": 3, "disagree": 0}, "on_each_pair's_order": {"agree": 2, "disagree": 0, "too_close_to_tell": 1}, "mean_difference": -0.153, "mean_absolute_difference_as_percent_of_the_mean_size": 12.3, "mean_absolute_difference_in_changes_between_members_as_percent_of_their_mean_size": 14.7}, "rev-vdW-DF2 against HSE06": {"on_each_member's_sign": {"agree": 3, "disagree": 0}, "on_each_pair's_order": {"agree": 2, "disagree": 0, "too_close_to_tell": 1}, "mean_difference": 0.0667, "mean_absolute_difference_as_percent_of_the_mean_size": 12.9, "mean_absolute_difference_in_changes_between_members_as_percent_of_their_mean_size": 18.7}}}, {"quantity": "the (0/-1) level, in eV above the middle of each method's own gap", "methods_and_checks": ["Plane-wave DFT, of single defects or pairs in free-standing monolayers, in cells of 72 to 252 sites at Γ, with no spin–orbit coupling. Each charge's lowest shape and spin was searched for, and charged cells are corrected to a lone defect. HSE06, r²SCAN+rVV10 and rev-vdW-DF2 are relaxed on their own lattices. The screened hybrid, whose exact exchange follows the sheet's screening, is a single point on HSE06's structure. X_Y is X on a site of Y, v a vacancy, ad an adatom and i an interstitial. The levels missed their lab check, by about 15% of the gap against 12 that were measured on substrates, and ordered those no better than chance. HSE06's type of doping was right in 24 of 26 cases. No formation energy was checked against a measurement."], "members": [{"member": "Cd_B–O_N in h-BN", "note": "HSE06's gap is 5.67 eV.", "HSE06": 0.84, "screened hybrid": 0.95, "r²SCAN+rVV10": 0.42, "rev-vdW-DF2": 0.65}, {"member": "Cd_In–O_Se in InSe", "note": "HSE06's gap is 2.27 eV.", "HSE06": -0.08, "screened hybrid": -0.09, "r²SCAN+rVV10": -0.17, "rev-vdW-DF2": 0.0}, {"member": "Cd_Sn–O_S in SnS₂", "note": "HSE06's gap is 2.52 eV. In HSE06 the charge -1 is never the lowest (negative U).", "HSE06": 0.57, "screened hybrid": 0.37, "r²SCAN+rVV10": 0.12, "rev-vdW-DF2": 0.32}], "agreement": {"margin": 0.1, "all methods": {"on_each_member's_sign": {"agree": 2, "disagree": 0, "too_close_to_tell": 1}, "on_each_pair's_order": {"agree": 3, "disagree": 0}}, "screened hybrid against HSE06": {"on_each_member's_sign": {"agree": 2, "disagree": 0, "too_close_to_tell": 1}, "on_each_pair's_order": {"agree": 3, "disagree": 0}, "mean_difference": -0.0333, "mean_absolute_difference_as_percent_of_the_mean_size": 21.5, "mean_absolute_difference_in_changes_between_members_as_percent_of_their_mean_size": 33.7}, "r²SCAN+rVV10 against HSE06": {"on_each_member's_sign": {"agree": 2, "disagree": 0, "too_close_to_tell": 1}, "on_each_pair's_order": {"agree": 3, "disagree": 0}, "mean_difference": -0.32, "mean_absolute_difference_as_percent_of_the_mean_size": 64.4, "mean_absolute_difference_in_changes_between_members_as_percent_of_their_mean_size": 39.1}, "rev-vdW-DF2 against HSE06": {"on_each_member's_sign": {"agree": 2, "disagree": 0, "too_close_to_tell": 1}, "on_each_pair's_order": {"agree": 3, "disagree": 0}, "mean_difference": -0.12, "mean_absolute_difference_as_percent_of_the_mean_size": 34.9, "mean_absolute_difference_in_changes_between_members_as_percent_of_their_mean_size": 35.9}}}]}